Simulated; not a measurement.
{"formula": "Y2NiCu", "space_group": "P2_1/m", "property": "orbital make-up of the electronic states", "method": {"name": "r²SCAN, with Löwdin's projections of the states", "program": "our DFT code", "known_error": "In our tests on 61 crystals, our DFT code and VASP agreed within 0.05 eV on a centre and 1 point on a share nine times in ten, but another choice of orbitals often changes a share by 10 to 60% of itself, and typically moves a centre by 0.1 eV, or by 0.3 for an early metal's d and 0.7 for a metal's p."}, "notes": ["Our DFT code projects the states on free atoms' orbitals, made orthogonal by Löwdin's method, and our own script averages over energy, so counts and shares are approximate.", "A shell's centre is the mean energy of the middle 80% of its filled states, over all its element's atoms, and its marks are the means around their 10% and 90% points. Its count includes its share of the bonds, so a formally empty shell has one too.", "Energies are from the Fermi level, and states are counted down to −12 eV, or −17 for Y 4d. A shell may have gaps between its marks, so its centre is a mean and needn't be a level. Weight in a distant band can pull a mark far out, and the centre too.", "Densities of states are of both spins, and are converged to about 5%, except beside narrow peaks and in dips. Those at the Fermi level are averaged over about 0.1 eV, so beside a steep edge they take in its tail.", "The rest of the states lies in shells that aren't named, such as most elements' outer s, or in no orbital, as between the atoms. Most metals' empty p shells aren't projected on, so their neighbours' counts and shares take in part of that weight.", "The d shell of Y is wide enough to take in part of the neighbours' states, so its weight in the filled states and at the Fermi level can be too high."], "structure": {"cell": {"a": 5.424, "b": 4.356, "c": 7.487, "beta": 110.37}, "sites": [["Y", "2e", 0.2192, 0.25, 0.4332], ["Y", "2e", 0.2265, 0.25, 0.9282], ["Ni", "2e", 0.6379, 0.25, 0.284], ["Cu", "2e", 0.6435, 0.25, 0.7854]], "relaxed_in": "r²SCAN", "starting_structure": "a calculated one from the Open Quantum Materials Database"}, "values": {"filled_shells": {"Y 4d": {"electrons_per_atom": 2.2, "centre_eV": -1.92, "lower_mark_eV": -4.0, "upper_mark_eV": -0.3}, "Ni 3d": {"electrons_per_atom": 8.9, "centre_eV": -1.78, "lower_mark_eV": -2.6, "upper_mark_eV": -1.3}, "Cu 3d": {"electrons_per_atom": 9.7, "centre_eV": -3.46, "lower_mark_eV": -3.7, "upper_mark_eV": -2.6}}, "states_at_the_fermi_level_per_eV_per_atom": 0.61, "mean_states_per_eV_per_atom_in_ranges_from_the_fermi_level": {"−1.5 to 0 eV": 0.68, "−0.3 to 0 eV": 0.65, "0 to 0.3 eV": 0.7, "0 to 1.5 eV": 0.93}, "shares_at_the_fermi_level_percent": {"Y 4d": 64, "Ni 3d": 11, "Cu 3d": 2, "the rest": 23}, "states_at_the_fermi_level_per_eV_per_atom_of_its_element": {"Y 4d": 0.79, "Ni 3d": 0.26, "Cu 3d": 0.058}}, "ground_state": {"method": "r²SCAN", "program": "our DFT code", "energy_above_hull_meV_per_atom": 0, "magnetic_order": "none"}, "notes_on_the_results": {"notes": ["Within 1.5 eV of the Fermi level the density of states, per eV and atom and averaged over about 0.1 eV, is highest (1.98) at the lower end of that range. Within 1.5 eV of the Fermi level it is lowest (0.41) at −1.15 eV."]}, "run_times": {"this_property": ["Our DFT code, r²SCAN single point with density of states (8 atoms, 280 k-points, 1,950-point k-mesh for the density of states): 39 s on 16 vCPUs (AMD EPYC)."]}}